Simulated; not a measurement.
{"formula": "TaRhCu2", "space_group": "I-4m2", "property": "optical response and colour of a metal", "method": {"name": "r²SCAN", "program": "dft", "known_error": "In our tests on 21 metals, its reflectance near 633 nm missed the measured one by 4 percentage points in the median, but by 19 to 28 in copper, TiN and AuAl₂, and in an earlier test by 38 in VN."}, "notes": ["The spectrum is that of independent particles, without local fields or spin–orbit coupling. The free electrons' damping isn't calculated, but taken as 0.1 eV. The transitions between bands are smeared by 0.1 eV, and their lifetimes, which would smooth peaks and dips, are left out.", "A reflectance is a flat surface's at normal incidence, and the colour is that of its mirror reflection in daylight. They and ε are means over polarisations. The film is free-standing and has that mean ε, and the sunlight is AM1.5G. The sphere is far smaller than the wavelength, and a value for a range is a mean over photon energy. The dip is the lowest clear local minimum from 390 to 750 nm, and its place is only rough.", "r²SCAN puts the filled d bands of Cu too high, so any transitions from them begin too low, in a true metal by some tenths of an eV.", "The lowest plasmon is taken as the first energy at which ε₁ rises through zero with an ε₂ under 2, or under 5 if that zero is sharp. The strongest peak of energy loss can lie far higher. Over 8 eV ε₁ often grazes zero, so the plasmon can be many eV wide, and another zero could have counted. Its energy hasn't been tested against measurement."], "structure": {"cell": {"a": 3.763, "c": 7.657}, "sites": [["Ta", "2a", 0, 0, 0], ["Rh", "2c", 0, 0.5, 0.25], ["Cu", "2b", 0, 0, 0.5], ["Cu", "2d", 0, 0.5, 0.75]], "relaxed_in": "r²SCAN", "starting_structure": "a calculated one from the Alexandria database"}, "values": {"unscreened_plasma_energy_of_free_electrons_eV": 2.58, "least_unscreened_plasma_energy_over_polarisations_eV": 1.59, "polarisation_of_plasmon_and_onset": "across c", "lowest_plasmon_eV": 14.72, "interband_onset_eV": null, "reflectance_percent": {"450 nm": 52, "550 nm": 51, "633 nm": 53, "650 nm": 53}, "permittivity_at_633_nm": {"ε1": 9.5, "ε2": 24}, "dip_in_reflectance": {"wavelength_nm": 420, "reflectance_percent": 47}, "interband_ε2": {"0.5 eV": 60, "0.75 eV": 45, "1 eV": 32, "1.25 eV": 29, "1.5 eV": 27, "2 eV": 23, "3 eV": 19, "5 eV": 11}, "colour_CIELAB": {"L*": 78, "a*": -1, "b*": 1, "C*": 2}, "sunlight_absorbed_by_an_opaque_piece_percent": 45, "daylight_through_a_10_nm_film_percent": 18, "width_of_hyperbolic_range_eV": 0.0, "absorption_of_a_small_sphere_in_water_um2_per_um3": {"400 to 700 nm": 9.7, "700 to 1350 nm": 4.0}, "mean_interband_ε2_from_800_to_2500_nm": 37}, "ground_state": {"method": "r²SCAN", "program": "dft", "energy_above_hull_meV_per_atom": 64, "magnetic_order": "none"}, "notes_on_the_results": {"notes": ["The free electrons' plasma energy is 2.58 eV (3.0 across c and 1.6 along c). The plasmon is given for light polarised across c, where the crystal conducts best. That polarisation's ε₁ first rises through zero at 0.33 eV, but with an ε₂ of 56 that is too damped to count as a plasmon. The lowest zero that is sharp, or has little loss, is the plasmon at 14.72 eV.", "Up to 8 eV, the mean ε₂ of the transitions between bands has local peaks of 61 at 0.5 eV and 24 at 3.3 eV. For light polarised across c, the ε₂ of the transitions between bands is already over 1 at 0.3 eV, the lowest energy that is looked at, so no onset is given. A clear window, in which it stays under 1 just above the plasmon, is looked for only where the plasmon lies under 5 eV.", "At 633 nm, depending on the polarisation, it reflects 54% across c and 49% along c, a contrast of 5 points.", "Between 0.5 and 5 eV, a small sphere of it in water absorbs with its most prominent peak at 2.84 eV, where its cross-section for each volume is 15 μm² per μm³ and ε is 3.2 + 17i for the polarisation that absorbs most. By 5 eV that cross-section has risen further, to 43. The sphere's plasmon needs ε₁ near −3.5 and a small ε₂.", "From 3.94 eV to 4.41 eV, ε₁ is negative for one polarisation and positive for another, and that is the widest of several such stretches. But to count as hyperbolic it has to be larger in size than ε₂ in both, and no such range is 0.05 eV wide. Within that stretch it comes nearest at 4.19 eV, where ε is −2.9 + 14i across c and 3.9 + 18i along c."]}, "run_times": {"this_property": ["r²SCAN single point with independent-particle optics (4 atoms, 1,024 k-points, 63 bands, k·p interpolation between the k-points): 34 s on 4 vCPUs (AMD EPYC)."]}}